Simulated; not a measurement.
{"formula": "Y3TeSe2", "space_group": "P-3m1", "property": "optical response and colour of a metal", "method": {"name": "r²SCAN+rVV10", "program": "dft", "known_error": "In our tests on 21 metals, its reflectance near 633 nm missed the measured one by 4 percentage points in the median, but by 19 to 28 in copper, TiN and AuAl₂, and in an earlier test by 38 in VN."}, "notes": ["The spectrum is that of independent particles, without local fields or spin–orbit coupling. The free electrons' damping isn't calculated, but taken as 0.1 eV. The transitions between bands are smeared by 0.1 eV, and their lifetimes, which would smooth peaks and dips, are left out.", "A reflectance is a flat surface's at normal incidence, and the colour is that of its mirror reflection in daylight. They and ε are means over polarisations. The film is free-standing and has that mean ε, and the sunlight is AM1.5G. The sphere is far smaller than the wavelength, and a value for a range is a mean over photon energy. The dip is the lowest clear local minimum from 390 to 750 nm, and its place is only rough.", "The lowest plasmon is taken as the first energy at which ε₁ rises through zero with an ε₂ under 2, or under 5 if that zero is sharp. The strongest peak of energy loss can lie far higher."], "structure": {"cell": {"a": 4.156, "c": 10.161}, "sites": [["Y", "1a", 0, 0, 0], ["Y", "2d", "1/3", "2/3", 0.3088], ["Te", "1b", 0, 0, 0.5], ["Se", "2d", "1/3", "2/3", 0.8426]], "relaxed_in": "r²SCAN+rVV10", "starting_structure": "a calculated one from the Open Quantum Materials Database"}, "values": {"unscreened_plasma_energy_of_free_electrons_eV": 4.53, "least_unscreened_plasma_energy_over_polarisations_eV": 4.33, "polarisation_of_plasmon_and_onset": "none, as they are those of the mean ε", "lowest_plasmon_eV": 2.58, "interband_onset_eV": null, "width_of_clear_window_above_plasmon_eV": 0.0, "reflectance_percent": {"450 nm": 10, "550 nm": 48, "633 nm": 65, "650 nm": 68}, "permittivity_at_633_nm": {"ε1": -4.7, "ε2": 3.3}, "dip_in_reflectance": {"wavelength_nm": 430, "reflectance_percent": 9}, "interband_ε2": {"0.5 eV": 80, "0.75 eV": 29, "1 eV": 11, "1.25 eV": 6.7, "1.5 eV": 4.5, "2 eV": 3.0, "3 eV": 1.6, "5 eV": 7.0}, "plasmonic_quality_−ε1/ε2_at_633_nm": 1.4, "colour_CIELAB": {"L*": 75, "a*": 4, "b*": 53, "C*": 53}, "sunlight_absorbed_by_an_opaque_piece_percent": 36, "daylight_through_a_10_nm_film_percent": 73, "width_of_hyperbolic_range_eV": 0.0, "absorption_of_a_small_sphere_in_water_um2_per_um3": {"400 to 700 nm": 42, "700 to 1350 nm": 7.1}, "mean_interband_ε2_from_800_to_2500_nm": 21}, "ground_state": {"method": "r²SCAN+rVV10", "program": "dft", "energy_above_hull_meV_per_atom": 45, "magnetic_order": "none"}, "notes_on_the_results": {"notes": ["The free electrons' plasma energy is 4.53 eV (4.6 across c and 4.3 along c). With the transitions between bands, the lowest plasmon lies at 2.58 eV, where the mean ε₁ rises through zero and ε₂, with the free electrons' part, is 2.0. By axis, the lowest plasmons are: 2.55 eV across c and none under 8 eV (a zero at 2.66 eV is too damped) along c.", "Up to 8 eV, the mean ε₂ of the transitions between bands has a local peak of 8.4 at 6.4 eV. It is already over 1 at 0.3 eV, the lowest energy that is looked at, so no onset is given. It is over 1 at the plasmon, so no clear window, in which it would stay under 1, opens there.", "At 633 nm, depending on the polarisation, it reflects 67% across c and 63% along c, a contrast of 4 points.", "Between 0.5 and 5 eV, a small sphere of it in water absorbs with its most prominent peak at 2.13 eV, where its cross-section for each volume is 77 μm² per μm³ and ε is −2.8 + 2.5i for the polarisation that absorbs most. The sphere's plasmon needs ε₁ near −3.5 and a small ε₂.", "From 6.74 eV to 7.09 eV, ε₁ is negative for one polarisation and positive for another, and that is the widest of several such stretches. But to count as hyperbolic it has to be larger in size than ε₂ in both, and no such range is 0.05 eV wide. Within that stretch it comes nearest at 6.96 eV, where ε is 0.30 + 7.6i across c and −0.27 + 7.0i along c."]}, "run_times": {"this_property": ["r²SCAN+rVV10 single point with independent-particle optics (6 atoms, 540 k-points, 100 bands, k·p interpolation between the k-points): 75 s on 4 vCPUs (AMD EPYC)."]}}